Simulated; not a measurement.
{"formula": "Ba13Au2", "space_group": "P-1", "property": "Mössbauer parameters", "of": {"nucleus": "197Au"}, "method": {"name": "r²SCAN", "program": "dft", "known_error": "Those of linear gold(I) were 11 to 38% too small, and those of square-planar gold(III) up to 1.9 mm/s off, most of all where the measured one is near zero. These runs use the DFT code's usual PAW data, as the ground state did."}, "notes": ["The hyperfine field rests on the calculated magnetic order, leaves out its orbital and dipolar parts, which can be as large, and isn't given as a value. It has hardly been tested at this nucleus, and may be several times off.", "Spin–orbit coupling is left out, which can move the gradients at and beside Au. In our tests it moved some heavy elements' by next to nothing, and Bi's in Bi₂Se₃ by over half.", "The gradients are those of the magnetic state, whose order, uneven filling of the orbitals or slight distortion can give a site a gradient or an asymmetry that the structure's symmetry forbids.", "Where the asymmetry is near 1, the signs and Vzz's axis say little.", "The line was fitted to shifts from −1.47 to +2.45 mm/s, so one outside that range may be further off.", "The remaining notes are on the crystal's structure and ground state.", "r²SCAN can give a metal moments that are too large, or that the real one lacks, and can choose the wrong order."], "caution": "The crystal's structure or ground state is in some doubt; see the notes after the results.", "structure": {"cell": {"a": 7.964, "b": 10.465, "c": 12.326, "alpha": 64.77, "beta": 84.48, "gamma": 81.68}, "sites": [["Ba", "1a", 0, 0, 0], ["Ba", "2i", 0.0877, 0.8493, 0.6934], ["Ba", "2i", 0.1507, 0.6917, 0.3855], ["Ba", "2i", 0.2361, 0.5348, 0.0774], ["Ba", "2i", 0.3052, 0.3808, 0.7707], ["Ba", "2i", 0.3794, 0.23, 0.4641], ["Ba", "2i", 0.4559, 0.0775, 0.1549], ["Au", "2i", 0.195, 0.1153, 0.7317]], "relaxed_in": "r²SCAN", "starting_structure": "a calculated one from the Alexandria database"}, "values": {"sites": {"Au": {"isomer_shift_mm_per_s": null, "quadrupole_splitting_mm_per_s": -0.52, "Vzz_1e21_V_per_m2": -4.42, "asymmetry": 0.83, "Vzz_axis": "towards a neighbouring Ba", "contact_hyperfine_field_T": null}}}, "ground_state": {"method": "r²SCAN", "program": "dft", "energy_above_hull_meV_per_atom": null, "magnetic_order": "ferromagnetic", "kind_of_order_is_decided_in_this_method": false}, "notes_on_the_results": {"notes": ["The parameters are for atoms at rest. Velocities are for the γ ray of 77.3 keV. The splitting has the sign of eQVzz, for the ground level's tabulated quadrupole moment Q of +547 mb (Stone, IAEA, INDC(NDS)-0833, 2021).", "At Au the isomer shift comes out as +8.57 mm/s.", "At Au the calculation gives a contact hyperfine field of +21.7 T, counted as positive along the crystal's net spin moment.", "The isomer shift is against a source in Pt, from the density at the nucleus by a straight line that is fitted to the measured shifts of 12 sites. It misses those by nearly a fifth of their range, so the shift isn't given as a value.", "The remaining notes are on the crystal's structure and ground state.", "The magnetic order is undecided, since no order with opposed spins was tried.", "We don't give the energy above the hull, which is in doubt."]}, "run_times": {"this_property": ["r²SCAN single point with electric field gradients (15 atoms, 240 k-points, spin-polarised): 7.5 min on 16 vCPUs (Intel Xeon).", "r²SCAN single point with electric field gradients on a coarser k-mesh as a check (15 atoms, 112 k-points, spin-polarised): 9.6 min on 16 vCPUs (Intel Xeon).", "Together these used 4.6 vCPU-hours."]}}